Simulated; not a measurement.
{"formula": "Ti5CoSn3", "space_group": "P6_3/mcm", "property": "electric field gradients and quadrupole couplings", "method": {"name": "r²SCAN", "program": "dft", "known_error": "In our tests on 74 crystals, none a known magnet or with a U, 83 quadrupole couplings lay typically 10% from the measured ones, but small ones can be far off, and in four salts with nearly degenerate d orbitals Fe's Mössbauer splittings were mostly 1.6 to 3 times too large."}, "notes": ["The gradients are for atoms at rest. Vzz is the tensor's principal value of largest size. A coupling is the size of eQVzz/h, for the isotope's tabulated quadrupole moment Q (Stone, IAEA, INDC(NDS)-0833, 2021). A site's number counts its element's sites in the structure's order.", "Spin–orbit coupling is left out, which can move the gradients at and beside Sn. In our tests it moved some heavy elements' by next to nothing, and Bi's in Bi₂Se₃ by over half.", "The gradients are those of the magnetic state, whose order, uneven filling of the orbitals or slight distortion can give a site a gradient or an asymmetry that the structure's symmetry forbids. Where it makes a site's atoms differ, the largest is given. An NQR line leaves out the hyperfine field of that order, which would split it.", "The remaining notes are on the crystal's structure and ground state.", "r²SCAN puts the magnetic metals Cr, Fe and Co too low in energy beside many of their compounds, so one that has been made can seem unstable, most of all where that element is among its competing phases.", "r²SCAN can give a metal moments that are too large, or that the real one lacks, and can choose the wrong order."], "caution": "Some of these results are doubtful; see the notes after them.", "structure": {"cell": {"a": 8.186, "c": 5.485}, "sites": [["Ti", "4d", "1/3", "2/3", 0], ["Ti", "6g", 0.2552, 0, 0.25], ["Co", "2b", 0, 0, 0], ["Sn", "6g", 0.6095, 0, 0.25]], "relaxed_in": "r²SCAN", "starting_structure": "a calculated one from the Materials Project"}, "values": {"sites": {"Ti1": {"Vzz_1e21_V_per_m2": -2.95, "asymmetry": 0.0, "isotope": "49Ti", "quadrupole_coupling_size_MHz": 17.6, "highest_NQR_line_MHz": 3.78}, "Ti2": {"Vzz_1e21_V_per_m2": -1.37, "asymmetry": 0.2, "isotope": "49Ti", "quadrupole_coupling_size_MHz": 8.2, "highest_NQR_line_MHz": 1.75}, "Co": {"Vzz_1e21_V_per_m2": -4.17, "asymmetry": 0.0, "Vzz_axis": "along c (towards a neighbouring Co)", "isotope": "59Co", "quadrupole_coupling_size_MHz": 42.3, "highest_NQR_line_MHz": 9.07}, "Sn": {"Vzz_1e21_V_per_m2": -11.9, "asymmetry": 0.62}}}, "ground_state": {"method": "r²SCAN", "program": "dft", "energy_above_hull_meV_per_atom": 10, "magnetic_order": "ferrimagnetic"}, "notes_on_the_results": {"notes": ["By Löwdin's projections, Co's d orbitals hold 7.72 electrons, and dxy + dx²−y² − (dxz + dyz)/2 − dz² is −0.03, with z along the axis of Vzz. These counts move charge from anions to cations, so they compare only between sites with like neighbours, and to about 0.03 electron. A positive imbalance makes Vzz more positive, but uneven p orbitals, which aren't counted, often outweigh it.", "At Ti1, Ti2 and Sn, a coarser mesh of k-points may change the gradient by up to a quarter, or by 0.04 × 10²¹ V/m² where it is small."]}, "run_times": {"this_property": ["r²SCAN single point with electric field gradients, 2 runs (18 atoms, spin-polarised): 51 s (324 k-points) and 94 s (768 k-points) on 16 vCPUs (AMD EPYC).", "r²SCAN single point (18 atoms, 360 k-points, spin-polarised): 81 s on 16 vCPUs (AMD EPYC).", "Together these used 60 vCPU-minutes."]}}